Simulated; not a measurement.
{"formula": "TiNbMo2", "space_group": "Fm-3m", "property": "Bader charges", "method": {"name": "r²SCAN, with Bader's analysis of the density", "program": "our DFT code", "known_error": "In our tests on over 100 crystals, our DFT code's and VASP's mean charges of an element differed by 0.01 e in the median, and by about 0.3 e at most, in perchlorates, where our DFT code's match a calculation with all the electrons."}, "notes": ["A Bader charge is not an oxidation state: in a salt it's usually smaller, and in an alloy it also counts how the atoms share the space.", "Our own script averages the atoms' charges, and gives any maximum of the density on a bond between two like atoms of a non-metal or metalloid to those atoms.", "Electrons between the atoms, as in an electride, count as an atom's unless the density has a maximum there."], "structure": {"cell": {"a": 6.373}, "sites": [["Ti", "4a", 0, 0, 0], ["Nb", "4b", 0.5, 0.5, 0.5], ["Mo", "8c", 0.25, 0.25, 0.25]], "relaxed_in": "r²SCAN", "starting_structure": "a calculated one from the Alexandria database"}, "values": {"mean_charges_e": {"Ti": 1.15, "Nb": 0.42, "Mo": -0.79}, "mean_basin_volumes_Å3": {"Ti": 10.3, "Nb": 15.5, "Mo": 19.5}}, "ground_state": {"method": "r²SCAN", "program": "our DFT code", "energy_above_hull_meV_per_atom": 48, "magnetic_order": "none"}, "run_times": {"this_property": ["Our DFT code, r²SCAN single point with Bader charges (4 atoms, 15×15×15 k-mesh): 11 s on 4 vCPUs (AMD EPYC)."]}}